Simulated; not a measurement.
{"formula": "TlYTe2", "space_group": "R-3m", "property": "refractive index and optical absorption", "method": {"name": "r²SCAN+rVV10 by independent particles, moved to HSE06's gap, without excitons, local fields, phonons or spin–orbit coupling", "program": "dft", "known_error": "In our tests on 54 crystals with direct gaps over 1.2 eV, it missed the refractive index measured below the gap by 3% on average, while Abbe numbers were about a quarter too high, and absorption near the edge was often only half the measured."}, "notes": ["If p, d or f levels of Tl and Te form a band edge, spin–orbit coupling mixes them, which can brighten a weak or forbidden transition, though not one that parity forbids.", "The onsets share the error of HSE06's gap. In our tests on 150 semiconductors to which it gave 1 to 4 eV, HSE06 missed the measured gap by 0.3 eV on average, and was up to about 1 eV too narrow in ionic ones.", "Coordinates of k are in the reciprocal axes of the conventional cell.", "The remaining notes are on the crystal's structure and ground state.", "Without spin–orbit coupling, a narrow gap in r²SCAN+rVV10 of a compound of Sb, Te, Hg or Tl can be too wide as well as too narrow.", "With spin–orbit coupling a gap in r²SCAN+rVV10 is usually too narrow, so it needn't be nearer the real one than the gap without."], "caution": "Some of these results are doubtful; see the notes after them.", "structure": {"cell": {"a": 4.414, "c": 24.259}, "sites": [["Tl", "3a", 0, 0, 0], ["Y", "3b", 0, 0, 0.5], ["Te", "6c", 0, 0, 0.2386]], "relaxed_in": "r²SCAN+rVV10", "starting_structure": "a calculated one from the Materials Project"}, "values": {"refractive_index_at_long_wavelengths": 2.95, "electronic_permittivity": 8.68, "refractive_index_at_589_nm": 3.37, "refractive_index_at_589_nm_by_polarisation": {"across c": 3.34, "along c": 3.43}, "birefringence_at_long_wavelengths": 0.082, "birefringence_at_589_nm": 0.09, "abbe_number": null, "onset_of_direct_absorption_at_1_per_μm_eV": 2.51, "onset_above_band_gap_eV": 1.5, "onset_of_direct_absorption_at_10_per_μm_eV": 2.95, "direct_absorption_at_589_nm_per_μm": 0.022, "efficiency_of_an_ideal_solar_cell_0.5_μm_thick_by_direct_absorption_percent": 4.4}, "ground_state": {"method": "r²SCAN+rVV10", "program": "dft", "energy_above_hull_meV_per_atom": 0, "magnetic_order": "none"}, "notes_on_the_results": {"notes": ["Every transition is moved up by 0.35 eV, which makes the least direct gap 1.90 eV, as in HSE06. The band gap in HSE06 is 1.01 eV, and without phonons nothing is absorbed between the two.", "The transition across r²SCAN+rVV10's least direct gap, at the zone-boundary point k = (0, 0, 1.5), is forbidden or nearly so: its Kane energy 2|p|²/m is under 0.01 eV. The first transition at that point whose mean Kane energy is 1 eV or more lies 1.02 eV higher.", "Direct absorption that is under 1 per μm, but can still matter in a thick piece, begins at the least direct gap of 1.90 eV.", "The polarisations' onsets lie close together: their spread, from where one reaches 1 per μm to where all do, is 0.04 eV.", "Up to 9 eV, the mean ε₂, smoothed, has peaks of 14 at 3.3 eV, 20 at 4.3 eV and 3.1 at 7.6 eV.", "Light of 589 nm lies above the direct gap, so the index there is the real part of a complex one, which we haven't tested and which can change fast with the wavelength. The mean index rises by 0.5531 from 656 to 486 nm, for an Abbe number of 4.3, which doesn't count, since the crystal absorbs at or near those wavelengths.", "Sunlight (AM1.5G) offers 47.9 mA/cm² above the band gap of 1.01 eV, of which a film 500 nm thick on a mirror, with no reflection at its front, absorbs 7.1 by direct transitions. With only the radiative loss of a perfect absorber with that gap, a film's efficiency would be 4.4%. With so indirect a gap a real film also absorbs with a phonon's help, as silicon does, and could be far more efficient.", "Spin–orbit coupling, which is left out, narrows the least direct gap by 0.19 eV, and may move the onsets by as much. The absorption at 589 nm could then be much stronger."]}, "run_times": {"this_property": ["HSE06 single point with band energies (4 atoms, 108 k-points, bands at 2 k-points): 9 s on 16 vCPUs (AMD EPYC).", "r²SCAN+rVV10 single point with independent-particle optics, 2 runs (4 atoms, 256 k-points): 11 s (1 k-point for the optics, 14 empty bands) and 4.4 min (30 empty bands) on 4 vCPUs (AMD EPYC).", "Together these used 21 vCPU-minutes."]}}